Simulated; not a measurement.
{"formula": "CaAcRhZn", "space_group": "Amm2", "property": "plasma frequency and Fermi velocity", "method": {"name": "r²SCAN", "program": "The DFT code and BoltzTraP2 26.3.1", "known_error": "In our tests on 28 metals, its plasma frequencies missed the measured ones by 13% in the median and were mostly too high, most of all in the magnets Fe and FeSn, at 1.7 and 2.6 times the measured."}, "notes": ["BoltzTraP2 interpolated the bands from 335 irreducible k-points. The sums over the Fermi surface are at 300 K, without spin–orbit coupling. The plasma frequency is Drude's, unscreened. All electrons are taken to have one mean free path λ, which isn't calculated. Correlations that make electrons heavier are left out."], "structure": {"cell": {"a": 4.2, "b": 4.249, "c": 11.689}, "sites": [["Ca", "2a", 0, 0, 0], ["Ac", "2b", 0.5, 0, 0.2758], ["Rh", "2a", 0, 0, 0.7072], ["Zn", "2b", 0.5, 0, 0.5722]], "relaxed_in": "r²SCAN", "starting_structure": "a calculated one from the Alexandria database"}, "values": {"plasma_frequency_eV": 3.36, "rms_fermi_velocity_1e5_m_per_s": 4.42, "resistivity_times_mean_free_path_1e-16_ohm_m2": 20.9, "lowest_plasma_frequency_eV": 2.66, "highest_plasma_frequency_eV": 3.74, "resistivity_times_mean_free_path_along_best_axis_1e-16_ohm_m2": 17.8, "resistivity_times_mean_free_path_along_worst_axis_1e-16_ohm_m2": 29.2}, "ground_state": {"method": "r²SCAN", "program": "dft", "energy_above_hull_meV_per_atom": 0, "magnetic_order": "none"}, "notes_on_the_results": {"notes": ["The plasma frequency is 3.74 eV along b, 3.59 along a and 2.66 along c, with a root mean square of 3.36. On their own k-mesh, these sums have 0.58 states per eV and atom at the Fermi level.", "The resistivity times λ is 17.8 × 10⁻¹⁶ Ω m² along b, 18.7 along a and 29.2 along c, with a harmonic mean of 20.9."]}, "run_times": {"this_property": ["r²SCAN single point with band energies, 3 runs (4 atoms, 480 k-points): from 52 s (bands at 132 k-points) to 78 s (bands at 335 k-points) on 4 vCPUs (Intel Xeon), summing to 3.4 min.", "BoltzTraP2, band interpolation and Boltzmann transport, 2 runs (4 atoms, 3 bands): 5 s (132 irreducible k-points) and 6 s (335 irreducible k-points) on 4 vCPUs (Intel Xeon).", "Together these used 14 vCPU-minutes."]}}